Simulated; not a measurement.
{"formula": "Sc2PdPt3Si4", "space_group": "P-4m2", "property": "electric field gradients and quadrupole couplings", "method": {"name": "r²SCAN", "program": "our DFT code", "known_error": "These runs use's own PAW data, which differ from the ground state's."}, "notes": ["The gradients are for atoms at rest. Vzz is the tensor's principal value of largest size. A coupling is the size of eQVzz/h, for the isotope's tabulated quadrupole moment Q (Stone, IAEA, INDC(NDS)-0833, 2021). A site's number counts its element's sites in the structure's order.", "Spin–orbit coupling is left out, which can move the gradients at and beside Pt. In our tests it moved some heavy elements' by next to nothing, and Bi's in Bi₂Se₃ by over half."], "caution": "Some of these results are doubtful; see the notes after them.", "structure": {"cell": {"a": 4.004, "c": 10.132}, "sites": [["Sc", "2g", 0, 0.5, 0.2441], ["Pd", "1a", 0, 0, 0], ["Pt", "1b", 0.5, 0.5, 0], ["Pt", "2g", 0, 0.5, 0.6319], ["Si", "1c", 0.5, 0.5, 0.5], ["Si", "1d", 0, 0, 0.5], ["Si", "2g", 0, 0.5, 0.8623]], "relaxed_in": "r²SCAN", "starting_structure": "a calculated one from the Alexandria database"}, "values": {"sites": {"Sc": {"Vzz_1e21_V_per_m2": 1.93, "asymmetry": 0.1, "isotope": "45Sc", "quadrupole_coupling_size_MHz": 10.2, "highest_NQR_line_MHz": 2.19}, "Pd": {"Vzz_1e21_V_per_m2": 2.43, "asymmetry": 0.0, "isotope": "105Pd", "quadrupole_coupling_size_MHz": 38.8, "highest_NQR_line_MHz": 11.6}, "Pt1": {"Vzz_1e21_V_per_m2": -9.68, "asymmetry": 0.0, "Vzz_axis": "along c"}, "Pt2": {"Vzz_1e21_V_per_m2": -3.97, "asymmetry": 0.09, "Vzz_axis": "along c (towards a neighbouring Si)"}, "Si1": {"Vzz_1e21_V_per_m2": -1.78, "asymmetry": 0.0}, "Si2": {"Vzz_1e21_V_per_m2": -1.79, "asymmetry": 0.0}, "Si3": {"Vzz_1e21_V_per_m2": -1.35, "asymmetry": 0.66}}}, "ground_state": {"method": "r²SCAN", "program": "our DFT code", "energy_above_hull_meV_per_atom": 23, "magnetic_order": "none"}, "notes_on_the_results": {"notes": ["By Löwdin's projections in our DFT code, Pt1's d orbitals hold 8.99 electrons, and dxy + dx²−y² − (dxz + dyz)/2 − dz² is −0.04, with z along the axis of Vzz; Pt2's d orbitals hold 8.95 electrons, and dxy + dx²−y² − (dxz + dyz)/2 − dz² is 0.00, with z along the axis of Vzz. These counts move charge from anions to cations, so they compare only between sites with like neighbours, and to about 0.03 electron. A positive imbalance makes Vzz more positive, but uneven p orbitals, which aren't counted, often outweigh it.", "The gradient at Pd, Pt1 and Pt2 is what is left of large parts that cancel. In our repeats of gradients over 0.3 × 10²¹ V/m² that passed our other checks, our DFT code's and VASP's sizes differed by over a quarter at 3 of 36 sites of Pd.", "At Sc, Pd, Si1, Si2 and Si3, a coarser mesh of k-points may change the gradient by up to a quarter, or by 0.04 × 10²¹ V/m² where it is small.", "We haven't compared a gradient at Pt1 and Pt2 with measurement, so the known error doesn't cover it."]}, "run_times": {"this_property": ["Our DFT code, r²SCAN single point with electric field gradients (10 atoms, 2,400 k-points): 2.2 min on 4 vCPUs (Intel Xeon).", "Our DFT code, r²SCAN single point with electric field gradients on a coarser k-mesh as a check (10 atoms, 1,152 k-points): 58 s on 4 vCPUs (Intel Xeon).", "Our DFT code, r²SCAN single point (10 atoms, 588 k-points): 35 s on 4 vCPUs (AMD EPYC).", "Together these used 15 vCPU-minutes."]}}